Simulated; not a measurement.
{"property": "formation energy and charge levels of a defect in a 2D semiconductor or insulator", "host": "monolayer MoSSe (Janus 2H)", "formula": "MoSSe", "defect": "an adatom of Al on the S face", "symbol": "Al_ad", "series": ["Adatoms on the S face, in monolayer MoSSe, with what is put in changing", "Monolayers with Al as an adatom, with the host changing"], "method": "Plane-wave PAW DFT in our DFT code, on a free-standing monolayer that repeats only in its plane, with no symmetry and no vibrations. r²SCAN+rVV10 made 82 rough relaxations in a cell of 48 sites at one k-point, from different sites, remade bonds, random moves and net spins, and from the lowest neutral shapes among 120 relaxations in the learned potential PET-MAD and in another. r²SCAN+rVV10 relaxed the lowest few at each charge in the main cell of 108 sites at Γ, and HSE06, which has no dispersion here, relaxed the lowest few of those, and each charge's shape at the next. r²SCAN+rVV10 also tried HSE06's lowest. rev-vdW-DF2 relaxed only r²SCAN+rVV10's lowest, or failing that HSE06's. Each of these three functionals has its own lattice, which is held. Forces were brought under 0.025 eV/Å. The charges from −2 to +2 were tried. The screened hybrid is a single point on HSE06's structure. It is r²SCAN with a share of exact exchange that follows the sheet's calculated screening, from 6% at short range to 100% at long range. Spin–orbit coupling is only in the values that name it, which are single points with any moment along the normal. Each listed charge's lowest state in the main cell was tested by our DFT code's search for lower electronic states. A charged cell is corrected to a lone defect by our own form of the dielectric-slab correction (after Komsa and others, Phys. Rev. X 4, 031044), with r²SCAN+rVV10's static polarisabilities and the far atoms' potentials. The large cell has 243 sites.", "lab_check_and_known_error": "This kind missed its lab check for levels, sites and ionisation energies, and passed it for the type of doping. The levels were measured by tunnelling in Mo and W dichalcogenides on substrates, while these sheets are free, and are themselves uncertain by 0.1 to 0.35 eV. With spin–orbit shifts added, HSE06's one-electron levels missed 21 measured depths by 0.30 eV on average (14% of the gap, against a mark of 10%), mostly by being shallower, and ordered 87% of clearly different pairs rightly. Its charge transition levels missed 12 by 0.29 eV (15%), the screened hybrid's by 0.27 (14%), and both ordered only 55% rightly. HSE06 had the measured type of doping in 24 of 26 cases, and the site, shape or spin in 10 of 14, some of them measured on thicker crystals, and two hosts' ionisation energies missed by 3% on average. Before doubtful measurements were set aside those were 25 of 29, 10 of 15 and, for three hosts, 6%. No formation energy was checked against a measurement. In r²SCAN+rVV10, and mostly in Mo and W dichalcogenides, a cell about twice as large moved formation energies and levels by 0.02 eV on average (under 1% of the mean energy or gap), though a shallow carrier's can move by 0.2. In that functional VASP repeated 49 formation energies to 0.02 eV on average (0.7% of their mean size), and 99 levels to under 0.01 eV (0.3% of the gap). In 59 cases from across this kind, a search with three times the starts found an HSE06 state that was over 0.1 eV lower (4% of a typical gap) at 10 of 195 charges, by up to 0.85 eV, though at none in a Mo or W dichalcogenide.", "definitions": "A defect counts as named while its guests stay near their sites and no other atom leaves its own by most of a bond. Other defects of the same atoms, such as swaps, weren't searched in full. Charge transition levels are thermodynamic, between the lowest shapes and spins found at each charge, and include the weakly screened energy of charging a sheet in vacuum. Of the band gaps, only the screened hybrid's and G₀W₀'s have that energy too, so a level just beyond another method's edge (a negative depth) can be inside a free sheet's gap. The screened hybrid's depths can be a few tenths of an eV too large, as its gap is mostly wider than G₀W₀'s and lacks spin–orbit coupling. A substrate or a dielectric would narrow the gap, and make donors and acceptors shallower. A carrier spreads over the cell if its mean weight on the outer half of the atoms is over 60% of that on all. A charge that is only such a carrier isn't counted, and a method that doesn't hold a charge has no value for its levels. A defect that is positive at mid-gap acts as a donor, and one that is negative as an acceptor, while a neutral one may still be a deep trap. There two charges are given where a level lies within 0.1 eV, and a neutral defect's spread carrier counts as given up. The screening length is 2π times the in-plane polarisability. One-electron levels are Kohn–Sham eigenvalues above that method's valence band, aligned by the far atoms with no charge correction. They're among the ten bands on either side of the last filled one, less those that spread over the cell. Without spin or spin–orbit coupling each holds two electrons. HSE06's solid reservoirs have r²SCAN+rVV10's cells, which are scaled to its own minimum unless they hold layers, chains or molecules. In a limit that is rich in one of the host's elements, the monolayer sets the other's, and no further compound is considered. A method in which the monolayer is unstable against its elements has no such limits. Heights count from the bent sheet, and nearest atoms are in Å from the defect's middle, with z along the normal. Moments are Hirshfeld's. A small v is a vacancy.", "notes": ["In HSE06 the level to the charge +2 lies well inside the valence band, and isn't listed.", "In HSE06 the level to the charge -2 lies well inside the conduction band, and isn't listed.", "In the screened hybrid the charge -1 is stable over less than 0.15 eV, which is within the method's error."], "host_values": {"vacuum": "Energies count from the mean of the two faces' vacuum levels. In HSE06 that of the S face, at positive z, lies 0.78 eV above the Se face's.", "lattice_constants_Å": {"HSE06": [3.215], "r²SCAN+rVV10": [3.237], "rev-vdW-DF2": [3.236]}, "bonds_in_HSE06_Å": {"Mo–S": [2.4], "Mo–Se": [2.5]}, "band_gap_eV": {"HSE06": 2.1, "screened hybrid": 2.59, "r²SCAN+rVV10": 1.67, "rev-vdW-DF2": 1.61, "r²SCAN+rVV10 with spin–orbit coupling": 1.6, "G₀W₀ from r²SCAN, on HSE06's structure": 2.33}, "valence_band_from_the_vacuum_eV": {"HSE06": -6.07, "screened hybrid": -6.33, "r²SCAN+rVV10": -5.88, "rev-vdW-DF2": -5.86, "r²SCAN+rVV10 with spin–orbit coupling": -5.82}, "static_screening_length_in_r²SCAN+rVV10_Å": 46.3, "formation_energy_eV_per_formula_unit": {"HSE06": -2.58, "r²SCAN+rVV10": -2.38, "rev-vdW-DF2": -2.23}}, "formation_energy_when_neutral_eV": {"caution": "Some of these results are doubtful; see the notes after them.", "from fcc Al": {"HSE06": 1.86, "r²SCAN+rVV10": 1.85, "rev-vdW-DF2": 1.53, "r²SCAN+rVV10 in the large cell": 1.9}, "notes_on_the_results": {"caution": ["The defect overlaps its images, so this value depends on the cell's size. In r²SCAN+rVV10 it moves by +0.16 eV from Γ to the zone's boundary. In r²SCAN+rVV10 and rev-vdW-DF2 a carrier spreads over the cell, unlike in HSE06."]}}, "energy_released_as_the_free_neutral_atom_joins_the_sheet_eV": {"HSE06": 1.57, "r²SCAN+rVV10": 1.89, "rev-vdW-DF2": 1.82, "r²SCAN+rVV10 in the large cell": 1.84}, "charge_with_the_Fermi_level_at_mid_gap": {"HSE06": "+1", "screened hybrid": "+1", "r²SCAN+rVV10": "+1", "rev-vdW-DF2": "+1"}, "charges_stable_within_the_gap": {"HSE06": [1, 0], "screened hybrid": [1, 0, -1]}, "charge_transition_levels": [{"transition": "(+1/0)", "caution": "Some of these results are doubtful; see the notes after them.", "from_the_vacuum_eV": {"HSE06": -4.47, "screened hybrid": -4.47, "r²SCAN+rVV10": -4.62, "rev-vdW-DF2": -4.64, "r²SCAN+rVV10 with spin–orbit coupling": -4.62, "r²SCAN+rVV10 in the large cell": -4.57}, "above_the_valence_band_eV": {"HSE06": 1.6, "screened hybrid": 1.87, "r²SCAN+rVV10": 1.26, "rev-vdW-DF2": 1.22, "r²SCAN+rVV10 with spin–orbit coupling": 1.19, "r²SCAN+rVV10 in the large cell": 1.31}, "below_the_conduction_band_eV": {"HSE06": 0.51, "screened hybrid": 0.73, "r²SCAN+rVV10": 0.41, "rev-vdW-DF2": 0.39, "r²SCAN+rVV10 with spin–orbit coupling": 0.41, "r²SCAN+rVV10 in the large cell": 0.36}, "notes_on_the_results": {"caution": ["The defect overlaps its images, so this value depends on the cell's size. In r²SCAN+rVV10 it moves by +0.16 eV from Γ to the zone's boundary. In r²SCAN+rVV10, rev-vdW-DF2 and r²SCAN+rVV10 with spin–orbit coupling a carrier spreads over the cell, unlike in HSE06."]}}, {"transition": "(0/-1)", "caution": "Some of these results are doubtful; see the notes after them.", "from_the_vacuum_eV": {"HSE06": -3.77, "screened hybrid": -3.8}, "above_the_valence_band_eV": {"HSE06": 2.3, "screened hybrid": 2.53}, "below_the_conduction_band_eV": {"HSE06": -0.19, "screened hybrid": 0.06}, "notes_on_the_results": {"caution": ["The defect overlaps its images, so this value depends on the cell's size."]}}], "agreement_of_the_methods": "HSE06, r²SCAN+rVV10 and rev-vdW-DF2 agree on the sign of the formation energy from the elements, and span 0.33 eV, or 18% of the largest. HSE06, screened hybrid, r²SCAN+rVV10 and rev-vdW-DF2 agree on its charge at mid-gap. From the vacuum, the 4 functionals' (+1/0) levels span 0.17 eV, or 8% of HSE06's gap. From the vacuum, the 2 functionals' (0/-1) levels span 0.03 eV, or 1% of HSE06's gap.", "states": [{"charge": 1, "method": "HSE06", "net_spin_μB": 0, "structure": "One Al lies 1.87 Å beyond the sheet's outer plane of atoms, in line with a site of Mo along the normal, with 3 S at 2.65 Å and 1 Mo at 3.37 Å.", "Bader_charges_e": ["Al +0.97"], "one_electron_levels_in_the_gap_eV": {"HSE06": [], "r²SCAN+rVV10 with spin–orbit coupling": ["0.03 (×2): filled"]}, "charge_correction_eV": 0.84, "nearest_atoms": ["Al 0.00 0.00 3.50", "S 0.00 1.89 1.64", "S 1.63 -0.94 1.64", "S -1.64 -0.94 1.64", "Mo 0.00 0.00 0.14"], "next_states_found": [{"higher_by_eV": {"HSE06": 0.22}, "net_spin_μB": 0, "structure": "One Al lies 1.96 Å beyond the sheet's outer plane of atoms, in a hollow, with 3 S at 2.70 (×2) and 2.71 Å."}]}, {"charge": 0, "method": "HSE06", "net_spin_μB": 1, "structure": "One Al lies 1.77 Å beyond the sheet's outer plane of atoms, in line with a site of Mo along the normal, with 3 S at 2.54 and 2.63 (×2) Å and 1 Mo at 3.27 Å.", "largest_moments_μB": ["Mo 0.50", "Mo 0.49", "Mo -0.20", "Mo 0.05"], "Bader_charges_e": ["Al +0.98"], "one_electron_levels_in_the_gap_eV": {"HSE06": ["0.06: up, filled, 40% on Mo, 31% on S, 23% on Al, 6% on Se", "1.44: up, filled, 69% on Mo, 17% on Se, 14% on S", "0.21: down, filled, 55% on Mo, 24% on S, 11% on Al, 10% on Se"], "r²SCAN+rVV10 with spin–orbit coupling": ["0.06 (×2): filled"]}, "nearest_atoms": ["Al 0.00 0.00 3.41", "S -1.56 -0.90 1.62", "S 0.09 1.95 1.64", "S 1.73 -0.89 1.64", "Mo 0.10 0.06 0.14"], "next_states_found": [{"higher_by_eV": {"HSE06": 0.18}, "net_spin_μB": 1, "structure": "One Al lies 1.84 Å beyond the sheet's outer plane of atoms, in a hollow, with 3 S at 2.56, 2.65 and 2.67 Å."}]}, {"charge": -1, "method": "HSE06", "net_spin_μB": 2, "structure": "One Al lies 1.71 Å beyond the sheet's outer plane of atoms, in line with a site of Mo along the normal, with 3 S at 2.51 and 2.60 (×2) Å and 1 Mo at 3.20 Å.", "largest_moments_μB": ["Mo 0.50", "Mo 0.49", "Mo 0.34", "Mo -0.10", "Mo 0.09", "Mo 0.09", "Mo 0.07"], "Bader_charges_e": ["Al +0.95"], "one_electron_levels_in_the_gap_eV": {"HSE06": ["0.09: up, filled, 36% on Mo, 31% on S, 28% on Al, 5% on Se", "1.46: up, filled, 69% on Mo, 17% on Se, 14% on S", "1.80: up, filled, 79% on Mo, 10% on S, 10% on Se", "0.09: down, filled, 59% on Mo, 20% on S, 11% on Se, 10% on Al", "0.29: down, filled, 55% on Mo, 23% on S, 11% on Al, 10% on Se"]}, "charge_correction_eV": 0.67, "nearest_atoms": ["Al 0.00 0.00 3.35", "S -1.57 -0.91 1.62", "S 1.74 -0.90 1.64", "S 0.08 1.96 1.64", "Mo 0.10 0.06 0.15"]}], "lowest_neutral_shapes_of_the_search": [{"method": "r²SCAN+rVV10, roughly, in the small cell", "above_the_lowest_eV": 0.0, "net_spin_μB": 1, "structure": "One Al lies 1.72 Å beyond the sheet's outer plane of atoms, in line with a site of Mo along the normal, with 3 S at 2.57 Å and 1 Mo at 3.22 Å."}, {"method": "r²SCAN+rVV10, roughly, in the small cell", "above_the_lowest_eV": 0.22, "net_spin_μB": 1, "structure": "One Al lies 1.76 Å beyond the sheet's outer plane of atoms, in a hollow, with 3 S at 2.55 (×2) and 2.62 Å."}], "run_times": ["r²SCAN+rVV10 single point in our DFT code (48 atoms): 18 s on 4 vCPUs (AMD EPYC).", "r²SCAN+rVV10 rough relaxations of the search, up to eight in turn, in our DFT code, 14 runs (49 atoms): 164 to 4,739 s each on 4 vCPUs (AMD EPYC 9755).", "relaxations with a learned potential, and not DFT (49 atoms): 7 s on one shared H100.", "relaxations with the learned potential PET-MAD, and not DFT (49 atoms): 80 s on 16 vCPUs (Intel Xeon).", "r²SCAN+rVV10 single point in our DFT code, 5 runs (108 to 109 atoms): 32 to 198 s each on 16 vCPUs (AMD EPYC, AMD EPYC 9755, Intel Xeon 6975P-C).", "r²SCAN+rVV10 relaxation in our DFT code, 14 runs (109 atoms): 78 to 622 s each on 16 vCPUs (AMD EPYC 9755, Intel Xeon 6975P-C, Intel Xeon Platinum 8488C).", "HSE06 single point in our DFT code (108 atoms): 18 s on one H200.", "HSE06 relaxation in our DFT code, 14 runs (109 atoms): 12 to 36 s each on one H100.", "HSE06 search for a lower electronic state in our DFT code, 5 runs (109 atoms): 38 to 64 s each on one H100.", "r²SCAN+rVV10 search for a lower electronic state in our DFT code, 3 runs (109 atoms): 275 to 450 s each on 16 vCPUs (AMD EPYC 9755, Intel Xeon 6975P-C).", "screened hybrid single point in our DFT code (108 atoms): 24 s on one H200.", "screened hybrid single point with a search for a lower electronic state in our DFT code, 5 runs (109 atoms): 35 to 115 s each on one H100.", "rev-vdW-DF2 single point in our DFT code (108 atoms): 30 s on 16 vCPUs (AMD EPYC).", "rev-vdW-DF2 relaxation with a search for a lower electronic state in our DFT code, 5 runs (109 atoms): 90 to 324 s each on 16 vCPUs (AMD EPYC 9755, Intel Xeon 6975P-C).", "r²SCAN+rVV10 spin–orbit single point in our DFT code (108 atoms): 14 s on one H200.", "r²SCAN+rVV10 spin–orbit single point with a search for a lower electronic state in our DFT code, 3 runs (109 atoms): 21 to 62 s each on one H100.", "r²SCAN+rVV10 single point in our DFT code (243 atoms): 13 s on one H200.", "r²SCAN+rVV10 relaxation in our DFT code, 3 runs (244 atoms): 23 to 32 s each on one H100."]}